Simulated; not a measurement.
{"formula": "Hf3Ti3In2", "space_group": "Immm", "property": "electric field gradients and quadrupole couplings", "method": {"name": "r²SCAN", "program": "dft", "known_error": "In our tests on 74 crystals, none a known magnet or with a U, 83 quadrupole couplings lay typically 10% from the measured ones, but small ones can be far off, and in four salts with nearly degenerate d orbitals Fe's Mössbauer splittings were mostly 1.6 to 3 times too large."}, "notes": ["The gradients are for atoms at rest. Vzz is the tensor's principal value of largest size. A coupling is the size of eQVzz/h, for the isotope's tabulated quadrupole moment Q (Stone, IAEA, INDC(NDS)-0833, 2021). A site's number counts its element's sites in the structure's order.", "Spin–orbit coupling is left out, which can move the gradients at and beside Hf and In. In our tests it moved some heavy elements' by next to nothing, and Bi's in Bi₂Se₃ by over half.", "The gradients are those of the magnetic state, whose order, uneven filling of the orbitals or slight distortion can give a site a gradient or an asymmetry that the structure's symmetry forbids. Where it makes a site's atoms differ, the largest is given. An NQR line leaves out the hyperfine field of that order, which would split it."], "caution": "The crystal's structure or ground state is in some doubt; see the notes after the results.", "values": {"sites": {"Hf1": {"Vzz_1e21_V_per_m2": -12.0, "asymmetry": 0.11, "isotope": "177Hf", "quadrupole_coupling_size_MHz": 974, "highest_NQR_line_MHz": 209}, "Hf2": {"Vzz_1e21_V_per_m2": -4.38, "asymmetry": 0.78, "isotope": "177Hf", "quadrupole_coupling_size_MHz": 357, "highest_NQR_line_MHz": 71.5}, "Ti1": {"Vzz_1e21_V_per_m2": -3.11, "asymmetry": 0.48, "isotope": "49Ti", "quadrupole_coupling_size_MHz": 18.6, "highest_NQR_line_MHz": 3.89}, "Ti2": {"Vzz_1e21_V_per_m2": 1.54, "asymmetry": 0.4, "isotope": "49Ti", "quadrupole_coupling_size_MHz": 9.22, "highest_NQR_line_MHz": 1.94}, "In": {"Vzz_1e21_V_per_m2": -12.9, "asymmetry": 0.03, "Vzz_axis": "along c", "isotope": "115In", "quadrupole_coupling_size_MHz": 240, "highest_NQR_line_MHz": 40.1}}}, "structure": {"cell": {"a": 4.158, "b": 4.339, "c": 18.001}, "sites": [["Hf", "2a", 0, 0, 0], ["Hf", "4j", 0.5, 0, 0.3783], ["Ti", "2c", 0.5, 0.5, 0], ["Ti", "4j", 0.5, 0, 0.1217], ["In", "4i", 0, 0, 0.2496]], "relaxed_in": "r²SCAN", "starting_structure": "a calculated one from the Alexandria database"}, "ground_state": {"method": "r²SCAN", "program": "dft", "energy_above_hull_meV_per_atom": 62, "magnetic_order": "antiferromagnetic"}, "notes_on_the_results": {"notes": ["By Löwdin's projections, In's p orbital along the axis of Vzz holds 1.03 electrons, and the two across it 0.74 each on average. These counts move charge from anions to cations, so they compare only between sites with like neighbours, and to about 0.03 electron. In our tests such counts followed large changes of a gradient, but not always those of about 10%.", "At Hf1, Hf2, Ti1 and Ti2, a coarser mesh of k-points may change the gradient by up to a quarter, or by 0.04 × 10²¹ V/m² where it is small.", "The remaining notes are on the crystal's structure and ground state.", "Only some starts reach its moments, and DFT often gives such a metal moments that the real one lacks, so this one's may not be real."]}, "run_times": {"this_property": ["r²SCAN single point with electric field gradients, 2 runs (16 atoms, spin-polarised): 2.6 min (288 k-points) and 4.3 min (648 k-points) on 16 vCPUs (Intel Xeon).", "r²SCAN single point (16 atoms, 288 k-points, spin-polarised): 3.3 min on 16 vCPUs (Intel Xeon).", "Together these used 2.7 vCPU-hours."]}}